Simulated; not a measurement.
{"formula": "Tb5NiPb3", "space_group": "P6_3/mcm", "property": "phonon-limited electrical resistivity", "method": {"name": "An attempt at harmonic phonons and their coupling to the electrons by linear response in r²SCAN, without spin–orbit coupling", "program": "our DFT code", "known_error": "In our tests, several metals that have been made had an imaginary phonon in PBEsol, and of the 48 that didn't, three had one in r²SCAN."}, "notes": ["The remaining notes are on the crystal's structure and ground state.", "Tb is calculated as trivalent, with its 4f electrons held in the core, so their moment and levels are left out. Its PAW file is pslibrary's, regenerated with an added f projector that was set by agreement with VASP.", "The ground state's values with spin–orbit coupling are our DFT code's without it, plus the changes that VASP finds in r²SCAN, since our DFT code can't add it with our PAW files that hold 4f electrons in the core."], "structure": {"cell": {"a": 9.138, "c": 6.748}, "sites": [["Tb", "4d", "1/3", "2/3", 0], ["Tb", "6g", 0.2372, 0, 0.25], ["Ni", "2b", 0, 0, 0], ["Pb", "6g", 0.6, 0, 0.25]], "relaxed_in": "r²SCAN", "starting_structure": "a calculated one from the Materials Project"}, "values": {"resistivity_300K_microohm_cm": null}, "ground_state": {"method": "r²SCAN", "program": "our DFT code", "energy_above_hull_meV_per_atom": 18, "magnetic_order_without_4f_moments": "none"}, "notes_on_the_results": {"notes": ["No value is given. In r²SCAN it has an imaginary harmonic phonon, of 3.3i meV at q = (0.5, 0, 0) in the reciprocal axes of the cell that is given. The crystal may distort, or be held by its atoms' own motion, or the functional may be wrong. A mode this small can also come from too few k-points. In that phonon, Ni has 74% of the atoms' mean square displacement and Tb 23%. That displacement is 74% along c and 26% in the plane of a and b. Of the mean square motion between Ni and its nearest neighbours (Tb), 12% is along the bonds and the rest across them. Spin–orbit coupling is left out, which may matter with Pb."]}, "run_times": {"this_property": ["Our DFT code, r²SCAN single point (18 atoms, 36 k-points): 37 s on 4 vCPUs (Intel Xeon).", "Our DFT code, r²SCAN single point (18 atoms, 288 k-points): 11 s on 16 vCPUs (AMD EPYC).", "Our DFT code, r²SCAN relaxation (18 atoms, 96 k-points, 2 steps): 8 s on 16 vCPUs (AMD EPYC).", "Our DFT code, r²SCAN DFPT electron–phonon coupling with its ground state, Boltzmann resistivity and Eliashberg equations, stopped early after an imaginary phonon (18 atoms, 4×4×4 k-mesh, 2×2×2 q-mesh): 6.1 min on 60 vCPUs (Intel Xeon).", "Together these used 6.2 vCPU-hours."]}}